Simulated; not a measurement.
{"formula": "C14H12N4O4", "space_group": "Pc", "property": "orbital make-up of the electronic states", "method": {"name": "r²SCAN+rVV10, with Löwdin's projections of the states", "program": "our DFT code", "known_error": "In our tests on 61 crystals, our DFT code and VASP agreed within 0.05 eV on a centre and 1 point on a share nine times in ten, but another choice of orbitals often changes a share by 10 to 60% of itself, and typically moves a centre by 0.1 eV, or by 0.3 for an early metal's d and 0.7 for a metal's p."}, "notes": ["Our DFT code projects the states on free atoms' orbitals, made orthogonal by Löwdin's method, and our own script averages over energy, so counts and shares are approximate.", "A shell's centre is the mean energy of the middle 80% of its filled states, over all its element's atoms, and its marks are the means around their 10% and 90% points. Its count includes its share of the bonds, so a formally empty shell has one too.", "Energies are from the valence-band top, and states are counted down to −12 eV. A shell may have gaps between its marks, so its centre is a mean and needn't be a level. Weight in a distant band can pull a mark far out, and the centre too.", "The shares of the highest filled and the lowest empty state are means over any states that are degenerate with them. Those within 0.3 eV can differ, since a flatter band nearby can outweigh that state.", "The rest of the states lies in shells that aren't named, such as most elements' outer s, or in no orbital, as between the atoms.", "The remaining notes are on the crystal's structure and ground state.", "In a crystal of molecules, the gap in r²SCAN+rVV10 was typically 35 to 45% narrower than by G₀W₀ in our tests."], "caution": "Some of these results are doubtful; see the notes after them.", "structure": {"cell": {"a": 4.629, "b": 14.818, "c": 9.883, "beta": 98.23}, "sites": [["C", "2a", 0, 0.0052, 0], ["C", "2a", 0.0648, 0.316, 0.1588], ["C", "2a", 0.1074, 0.4881, 0.6078], ["C", "2a", 0.1879, 0.18, 0.9613], ["C", "2a", 0.1906, 0.0208, 0.9079], ["C", "2a", 0.2882, 0.341, 0.5354], ["C", "2a", 0.2932, 0.4068, 0.6369], ["C", "2a", 0.2811, 0.1092, 0.8881], ["C", "2a", 0.4695, 0.2662, 0.556], ["C", "2a", 0.4825, 0.3972, 0.7594], ["C", "2a", 0.6604, 0.2573, 0.6778], ["C", "2a", 0.6662, 0.3229, 0.7789], ["C", "2a", 0.9025, 0.0767, 0.0742], ["C", "2a", 0.9975, 0.1662, 0.0577], ["H", "2a", 0.0736, 0.4917, 0.3171], ["H", "2a", 0.1385, 0.3489, 0.4413], ["H", "2a", 0.2612, 0.2477, 0.9439], ["H", "2a", 0.2701, 0.034, 0.3509], ["H", "2a", 0.4253, 0.1224, 0.8136], ["H", "2a", 0.4643, 0.2152, 0.477], ["H", "2a", 0.4965, 0.4484, 0.8385], ["H", "2a", 0.682, 0.3824, 0.1824], ["H", "2a", 0.7086, 0.2327, 0.1628], ["H", "2a", 0.8056, 0.1996, 0.6936], ["H", "2a", 0.8176, 0.3178, 0.8728], ["H", "2a", 0.9203, 0.0618, 0.517], ["O", "2a", 0.0266, 0.4838, 0.9909], ["O", "2a", 0.3274, 0.3216, 0.1532], ["O", "2a", 0.603, 0.1146, 0.2339], ["O", "2a", 0.6463, 0.0261, 0.6833], ["N", "2a", 0.0371, 0.4678, 0.2189], ["N", "2a", 0.7053, 0.0537, 0.169], ["N", "2a", 0.9036, 0.2387, 0.1278], ["N", "2a", 0.9046, 0.3848, 0.2025]], "relaxed_in": "r²SCAN+rVV10", "starting_structure": "a measured one from the Crystallography Open Database"}, "values": {"filled_shells": {"C 2p": {"electrons_per_atom": 2.7, "centre_eV": -4.66, "lower_mark_eV": -9.4, "upper_mark_eV": -0.8}, "H 1s": {"electrons_per_atom": 0.6, "centre_eV": -6.02, "lower_mark_eV": -9.9, "upper_mark_eV": -2.9}, "O 2p": {"electrons_per_atom": 4.5, "centre_eV": -3.27, "lower_mark_eV": -8.0, "upper_mark_eV": -1.0}, "N 2p": {"electrons_per_atom": 3.2, "centre_eV": -6.02, "lower_mark_eV": -10.2, "upper_mark_eV": -0.8}}, "shares_within_0.3_eV_of_the_valence_band_top_percent": {"C 2p": 54, "N 2p": 35, "O 2p": 10, "the rest": 1}, "shares_within_0.3_eV_of_the_conduction_band_bottom_percent": {"O 2p": 40, "C 2p": 30, "N 2p": 28, "the rest": 3}, "shares_of_the_highest_filled_state_percent": {"C 2p": 52, "N 2p": 36, "O 2p": 10, "H 1s": 1, "the rest": 1}, "shares_of_the_lowest_empty_state_percent": {"O 2p": 39, "C 2p": 31, "N 2p": 27, "the rest": 3}}, "ground_state": {"method": "r²SCAN+rVV10", "program": "our DFT code", "energy_above_hull_meV_per_atom": 318, "magnetic_order": "none"}, "notes_on_the_results": {"notes": ["What a shell has below the lowest energy that is counted, as in the 2s bands of N, O and F, is left out, so its count can be short. That limit may run through a band here, so the marks and centres of N 2p may depend on it.", "The remaining notes are on the crystal's structure and ground state.", "The crystal's relaxation moved far from the starting structure."]}, "run_times": {"this_property": ["Our DFT code, r²SCAN+rVV10 single point with density of states (68 atoms, 54 k-points, 288-point k-mesh for the density of states): 8.7 min on 16 vCPUs (Intel Xeon)."]}}